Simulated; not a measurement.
{"property": "binding energies and charge levels of a defect pair", "host": "bixbyite In₂O₃", "formula": "In2O3", "space_group": "Ia-3", "defect": "C on a site of O next to a vacancy of O", "symbol": "C_O–v_O", "method": "The defects' values and the gaps are calculated by DFT, and not measured. The main ones are the hybrid HSE06's, with PBE0's and r²SCAN's beside them where those were obtained. The program is the DFT code, a plane-wave PAW code, at 420 eV, with one mean-value k-point in each supercell. In every functional the cell is held at r²SCAN's lattice, and the host's sites and the distances between them are r²SCAN's. At each charge r²SCAN relaxed many starts in the small cell (sites, bonds made or broken, spins and random moves), and the best of those in the main cell. HSE06 then relaxed the best few at the charges that might be stable, with further starts where a carrier might settle on one atom. PBE0, whose gap is wider, relaxed HSE06's lowest states again. Charged cells have Kumagai and Oba's correction (Phys. Rev. B 89, 195205), by our own code, with the static permittivity. Band edges are the perfect crystal's in the same functional, a hybrid's from a coarse mesh plus r²SCAN's change to a fine one, and they aren't shifted to the measured gap. As a check of the size, r²SCAN's lowest structures were relaxed again in the large cell. There is no spin–orbit coupling, dispersion term or vibrational energy. Each run's spin is collinear and fixed. Open shells with no net spin were tried only on dangling bonds in a covalent crystal, or where some moments had turned over by themselves. Holes on separate anions were mostly tried only with parallel spins, so their net spin is undecided.", "known_error": "Against 60 measured levels of pairs, most of them in Si and none a deep one in an oxide, this method's HSE06 missed by 0.09 eV on average and by at most 0.42, so close levels or spins may be in the wrong order, and 14 of the 60 came out metastable or at or beyond a band's edge. Against 18 measured binding energies HSE06 missed by 0.21 eV on average and by at most 0.74, nearly always binding too strongly. Other functionals' values weren't checked against measurements. Levels in wide-gap oxides and nitrides are probably less sure, since they move with the share of exact exchange. The large cell moved about 95% of r²SCAN's levels and bindings by 0.09 eV or less, though it tends to move a layered host's further. Searching 61 defects again, with three times the random moves, found a lower state in HSE06 for 5 of them, by 0.2 to 0.5 eV, and at 7 of 183 stable charges.", "definitions": "The two parts are nearest neighbours of their kinds of site, and an interstitial lies beside its partner or on an atom beside it. A binding energy is the separate parts' energy less the pair's, so it's positive where they attract. At a fixed charge the parts share it in the cheapest way that their counted states allow, which may leave a hole (h⁺) or an electron (e⁻) to the crystal. At a given Fermi level each has its own stable charge, and electrons come and go at that level. A neutral defect is the lowest of its neutral state and its charged ones with their carriers given to the crystal, at the band's edge or self-trapped. Each charge has the lowest sites, shape and spin that were found for it, so a level may join states on unlike sites. Levels are thermodynamic. Stable charges, structures and unlabelled values are HSE06's. A level at or just beyond an edge is of a localised state, and may lie inside the real gap, above all where HSE06's is too narrow. Another functional's values are for the same charges, from its own valence band, and may lie outside its own gap. They're left out where no such state was obtained in it, or its lowest isn't counted. A state isn't counted if a carrier has over 30% of its weight spread on the far half of the atoms, so shallow, hydrogen-like levels are missing, and such a donor or acceptor shows as charged across the gap. Nor is one in which the host breaks down at an extreme charge, by joining its anions with more holes than the parts bring or by further atoms leaving their sites, though most that have a milder charge's shape do count, as do most pairs with v_O at +2. Such states weren't searched in full. A state's energy is its cell's less the perfect cell's, with its electrons exchanged at the valence band's top and no reservoir for its atoms. Its nearest atoms are in Å from its middle. An atom's moment is the spin in its share of the cell, which can be a neighbour's dangling bond's. A small v is a vacancy.", "notes_with_values_in_HSE06_unless_they_name_another_method": ["Some of these results are doubtful; see the notes after them."], "band_gap_eV": {"HSE06": 2.6, "PBE0": 3.3, "r2SCAN": 1.66}, "binding_energies": {"at_fixed_charge": [{"reaction": "C_O(+6) + v_O(+2) → C_O–v_O(+8)", "doubt": "Undecided, since in HSE06 it would move by +0.4 eV with the rearranged states that aren't counted.", "binding_eV": {"HSE06": -2.73, "PBE0": -2.73, "r2SCAN": -2.77, "r2SCAN_in_the_large_cell": -2.72}}, {"reaction": "C_O(+4) + v_O(+2) → C_O–v_O(+6)", "binding_eV": {"HSE06": -1.58, "PBE0": -1.61, "r2SCAN": -1.74, "r2SCAN_in_the_large_cell": -1.84}}, {"reaction": "C_O(+2) + v_O(+2) → C_O–v_O(+4)", "binding_eV": {"HSE06": -0.11, "PBE0": -0.12, "r2SCAN": -0.09}}, {"reaction": "C_O(+2) + v_O(+1) + 3 e⁻ → C_O–v_O(0)", "binding_eV": {"HSE06": 1.59}}], "by_fermi_level_in_HSE06": [{"fermi_level": "the host's own trapped hole's", "reaction": "C_O(+6) + v_O(+2) → C_O–v_O(+8)", "doubt": "Undecided, since in HSE06 it would move by +0.4 eV with the rearranged states that aren't counted.", "binding_eV": {"HSE06": -2.73}}, {"fermi_level": "mid-gap", "reaction": "C_O(+6) + v_O(+2) + 2 e⁻ → C_O–v_O(+6)", "binding_eV": {"HSE06": -1.66}}, {"fermi_level": "the conduction band's bottom", "reaction": "C_O(+2) + v_O(+1) + 3 e⁻ → C_O–v_O(0)", "binding_eV": {"HSE06": 1.59}}], "between_neutral_defects_in_HSE06": {"binding_eV": {"HSE06": 1.59}, "with_their_carriers_in_the_crystal": ["C_O(+2)", "v_O(+1)"]}, "further_apart_in_r2SCAN": {"charge": 0, "about": "Some pairings beyond nearest neighbours, on the nearest pair's kinds of site, each relaxed once at its spin, with no search. A negative energy means that it's bound more strongly.", "pairings": [{"sites_apart_Å": 4.13, "energy_above_the_nearest_pair_eV": {"r2SCAN": 1.15}}, {"sites_apart_Å": 4.33, "energy_above_the_nearest_pair_eV": {"r2SCAN": 1.14}}, {"sites_apart_Å": 4.33, "energy_above_the_nearest_pair_eV": {"r2SCAN": 1.44}}, {"sites_apart_Å": 4.37, "energy_above_the_nearest_pair_eV": {"r2SCAN": 1.4}}, {"sites_apart_Å": 4.5, "energy_above_the_nearest_pair_eV": {"r2SCAN": 1.26}}, {"sites_apart_Å": 4.54, "energy_above_the_nearest_pair_eV": {"r2SCAN": 1.49}}, {"sites_apart_Å": 4.64, "energy_above_the_nearest_pair_eV": {"r2SCAN": 1.52}}, {"sites_apart_Å": 4.64, "energy_above_the_nearest_pair_eV": {"r2SCAN": 1.55}}]}}, "stable_charges_in_HSE06": [8, 6, 4, 0], "charge_transition_levels": [{"transition": "(+8/+6)", "above_valence_band_eV": {"HSE06": 0.77, "PBE0": 1.16, "r2SCAN": -0.13, "r2SCAN_in_the_large_cell": -0.03}, "below_conduction_band_in_HSE06_eV": 1.84}, {"transition": "(+6/+4)", "above_valence_band_eV": {"HSE06": 1.5, "PBE0": 1.89, "r2SCAN": 0.63, "r2SCAN_in_the_large_cell": 0.62}, "below_conduction_band_in_HSE06_eV": 1.1}, {"transition": "(+4/0)", "above_valence_band_eV": {"HSE06": 2.16, "PBE0": 2.54, "r2SCAN": 1.35, "r2SCAN_in_the_large_cell": 1.37}, "below_conduction_band_in_HSE06_eV": 0.44}], "levels_of_metastable_charges_between": [{"transition": "(+8/+7)", "above_valence_band_eV": {"HSE06": 0.8, "PBE0": 1.2, "r2SCAN": -0.11, "r2SCAN_in_the_large_cell": 0.14}, "below_conduction_band_in_HSE06_eV": 1.8}, {"transition": "(+7/+6)", "above_valence_band_eV": {"HSE06": 0.73, "PBE0": 1.12, "r2SCAN": -0.14, "r2SCAN_in_the_large_cell": -0.19}, "below_conduction_band_in_HSE06_eV": 1.87}, {"transition": "(+6/+5)", "above_valence_band_eV": {"HSE06": 1.65, "r2SCAN": 0.65}, "below_conduction_band_in_HSE06_eV": 0.96}, {"transition": "(+5/+4)", "above_valence_band_eV": {"HSE06": 1.36, "r2SCAN": 0.61}, "below_conduction_band_in_HSE06_eV": 1.24}, {"transition": "(+4/+3)", "above_valence_band_eV": {"HSE06": 2.49, "r2SCAN": 1.57}, "below_conduction_band_in_HSE06_eV": 0.11}, {"transition": "(+3/+2)", "above_valence_band_eV": {"HSE06": 1.92, "r2SCAN": 1.18}, "below_conduction_band_in_HSE06_eV": 0.68}, {"transition": "(+2/+1)", "above_valence_band_eV": {"HSE06": 2.1, "r2SCAN": 1.17}, "below_conduction_band_in_HSE06_eV": 0.5}, {"transition": "(+1/0)", "above_valence_band_eV": {"HSE06": 2.12, "r2SCAN": 1.49}, "below_conduction_band_in_HSE06_eV": 0.49}], "parts_alone": {"C_O": {"stable_charges_in_HSE06": [6, 4, 2], "charge_transition_levels": [{"transition": "(+6/+4)", "above_valence_band_eV": {"HSE06": 1.34, "PBE0": 1.72, "r2SCAN": 0.39, "r2SCAN_in_the_large_cell": 0.41}, "below_conduction_band_in_HSE06_eV": 1.26}, {"transition": "(+4/+2)", "above_valence_band_eV": {"HSE06": 2.24, "PBE0": 2.63, "r2SCAN": 1.45}, "below_conduction_band_in_HSE06_eV": 0.36}], "levels_of_metastable_charges_between": [{"transition": "(+6/+5)", "above_valence_band_eV": {"HSE06": 1.45, "PBE0": 1.84, "r2SCAN": 0.59, "r2SCAN_in_the_large_cell": 0.53}, "below_conduction_band_in_HSE06_eV": 1.16}, {"transition": "(+5/+4)", "above_valence_band_eV": {"HSE06": 1.24, "PBE0": 1.6, "r2SCAN": 0.19, "r2SCAN_in_the_large_cell": 0.3}, "below_conduction_band_in_HSE06_eV": 1.36}, {"transition": "(+3/+2)", "above_valence_band_eV": {"HSE06": 1.51, "r2SCAN": 0.74}, "below_conduction_band_in_HSE06_eV": 1.1}], "levels_at_or_just_beyond_an_edge_in_HSE06": [{"transition": "(+2/-1)", "above_valence_band_eV": {"HSE06": 2.73, "PBE0": 3.11, "r2SCAN": 1.87}, "below_conduction_band_in_HSE06_eV": -0.13, "below_conduction_band_in_PBE0_eV": 0.19}]}, "v_O": {"stable_charges_in_HSE06": [2, 1], "charge_transition_levels": [{"transition": "(+2/+1)", "above_valence_band_eV": {"HSE06": 2.52, "PBE0": 2.93, "r2SCAN": 1.69}, "below_conduction_band_in_HSE06_eV": 0.08}], "levels_at_or_just_beyond_an_edge_in_HSE06": [{"transition": "(+1/0)", "above_valence_band_eV": {"HSE06": 2.7, "PBE0": 3.09, "r2SCAN": 1.88}, "below_conduction_band_in_HSE06_eV": -0.09, "below_conduction_band_in_PBE0_eV": 0.21}]}}, "states": [{"method": "HSE06", "charge": 8, "stable_for_fermi_levels_eV": [0.0, 0.77], "net_spin_μB": 0, "structure": "One C lies between the sites, with 4 O at 1.38 to 1.41 Å. A 4-fold site of O is empty, 5.26 Å from the C. A 4-fold site of O is empty, 2.49 Å from the C. The two empty sites are 3.30 Å apart. Of the host's other atoms, these have drawn apart: In–O from 2.23 to 3.02 Å, In–O from 2.23 to 3.03 Å, O–In from 2.21 to 3.34 Å and O–In from 2.21 to 3.26 Å.", "energy_eV": {"HSE06": 874.996}, "of_which_Kumagai_Oba_correction_eV": 8.171, "nearest_atoms": ["C 1.71 0.96 1.57", "O 2.55 1.77 2.31", "O 0.88 1.73 0.79", "O 0.93 0.16 2.40", "O 2.45 0.11 0.72", "In -3.69 0.79 -0.74", "In -0.59 -2.16 -1.22", "In -1.03 0.75 1.69", "In -3.25 -1.58 -3.48", "In -0.59 0.82 -3.53", "O -1.76 1.35 -0.15", "In 1.54 0.81 -1.13", "O 0.44 -0.62 -2.14", "O -4.50 -0.71 -1.99", "In 2.14 -1.74 1.98", "O -1.45 -2.71 0.49", "O -1.62 -0.70 -4.54", "O -2.11 -2.97 -2.36", "In 1.88 3.78 1.68", "O 3.46 -0.63 3.16", "In 4.58 0.67 1.78", "In 2.28 0.67 4.43"], "next_state_found": {"method": "HSE06", "higher_by_eV": {"HSE06": 0.73}, "net_spin_μB": 0, "structure": "One C lies between the sites, with 3 O at 1.26 to 1.29 Å and 1 In at 2.61 Å. A 4-fold site of O is empty, 5.35 Å from the C. A 4-fold site of O is empty, 2.76 Å from the C. The two empty sites are 3.30 Å apart. Of the host's other atoms, these have drawn apart: In–O from 2.23 to 2.96 Å, In–O from 2.23 to 3.04 Å and O–In from 2.21 to 3.28 Å."}}, {"method": "HSE06", "charge": 7, "stable_for_fermi_levels_eV": null, "net_spin_μB": 1, "structure": "One C lies between the sites, with 4 O at 1.38 to 1.41 Å. A 4-fold site of O is empty, 5.30 Å from the C. A 4-fold site of O is empty, 2.54 Å from the C. The two empty sites are 3.30 Å apart. Of the host's other atoms, these have drawn apart: In–O from 2.23 to 2.98 Å, O–In from 2.21 to 3.34 Å and O–In from 2.21 to 3.29 Å. Its largest moments, in μB, are 0.19 on In.", "energy_eV": {"HSE06": 875.8}, "of_which_Kumagai_Oba_correction_eV": 6.345}, {"method": "HSE06", "charge": 6, "stable_for_fermi_levels_eV": [0.77, 1.5], "net_spin_μB": 0, "structure": "One C lies between the sites, with 4 O at 1.37 to 1.42 Å. A 4-fold site of O is empty, 5.34 Å from the C. A 4-fold site of O is empty, 2.59 Å from the C. The two empty sites are 3.30 Å apart. Of the host's other atoms, these have drawn apart: In–O from 2.23 to 2.92 Å, O–In from 2.21 to 3.35 Å and O–In from 2.21 to 3.32 Å.", "energy_eV": {"HSE06": 876.532}, "of_which_Kumagai_Oba_correction_eV": 4.658, "nearest_atoms": ["C 1.75 1.00 1.60", "O 0.94 1.79 0.82", "O 2.59 1.79 2.36", "O 0.97 0.19 2.43", "O 2.51 0.17 0.74", "In -0.58 -1.93 -1.03", "In -1.01 0.55 1.51", "In -3.73 0.78 -0.77", "In -3.24 -1.60 -3.47", "In 1.47 0.70 -1.13", "In -0.58 0.77 -3.58", "In 2.06 -1.72 1.90", "O -4.55 -0.72 -2.02", "O -2.05 -2.87 -2.32", "O 0.59 -0.63 -2.46", "O -1.98 1.62 0.01", "O -1.67 -0.71 -4.63", "In 1.84 3.77 1.67", "In 4.56 0.63 1.77", "O 3.44 -0.70 3.14", "In 2.25 0.64 4.40", "O -1.65 -3.01 0.43"], "next_state_found": {"method": "HSE06", "higher_by_eV": {"HSE06": 0.15}, "net_spin_μB": 0, "structure": "One C lies between the sites, with 3 O at 1.27 to 1.28 Å. A 4-fold site of O is empty, 3.28 Å from the C. A 4-fold site of O is empty, 4.84 Å from the C. The two empty sites are 3.33 Å apart. Of the host's other atoms, these have drawn apart: O–In from 2.21 to 3.40 Å."}}, {"method": "HSE06", "charge": 5, "stable_for_fermi_levels_eV": null, "net_spin_μB": 1, "structure": "One C lies between the sites, with 2 O at 1.27 to 1.29 Å and 1 In at 2.25 Å. A 4-fold site of O is empty, 2.21 Å from the C. A 4-fold site of O is empty, 5.03 Å from the C. The two empty sites are 3.30 Å apart. Of the host's other atoms, these have drawn apart: In–O from 2.18 to 2.97 Å and In–O from 2.23 to 3.12 Å. Its largest moments, in μB, are 0.26 on In and 0.10 on O.", "energy_eV": {"HSE06": 878.179}, "of_which_Kumagai_Oba_correction_eV": 3.187}, {"method": "HSE06", "charge": 4, "stable_for_fermi_levels_eV": [1.5, 2.16], "net_spin_μB": 0, "structure": "One C lies between the sites, with 2 O at 1.27 to 1.29 Å and 1 In at 2.24 Å. A 4-fold site of O is empty, 2.21 Å from the C. A 4-fold site of O is empty, 5.03 Å from the C. The two empty sites are 3.30 Å apart. Of the host's other atoms, these have drawn apart: In–O from 2.18 to 2.98 Å and In–O from 2.23 to 3.15 Å.", "energy_eV": {"HSE06": 879.538}, "of_which_Kumagai_Oba_correction_eV": 2.01, "nearest_atoms": ["C -1.33 1.60 -1.08", "O -1.71 0.78 -1.97", "O -1.95 2.73 -1.13", "In 2.07 -0.64 0.85", "In -0.40 1.82 0.95", "In -0.43 -1.03 -2.16", "In -0.58 -3.36 0.70", "In 1.75 1.88 -1.83", "In -0.64 -0.73 3.00", "In 1.74 -3.39 3.37", "O 0.79 0.41 -3.14", "O 2.99 0.71 -0.64", "In -3.83 1.81 -1.86", "O 0.48 -1.90 4.33", "O 0.80 0.70 2.19", "O 0.46 -4.60 2.08", "O -1.80 -2.31 2.13", "O 0.86 3.12 -0.27", "O -1.43 -1.86 -0.58", "O 3.20 -2.04 -0.26"], "next_state_found": {"method": "HSE06", "higher_by_eV": {"HSE06": 0.31}, "net_spin_μB": 0, "structure": "One O lies between the sites, with 1 C at 1.27 Å, 1 O at 2.16 Å and 2 In at 2.32 to 2.38 Å. One C lies between the sites, with 2 O at 1.27 to 1.29 Å and 2 In at 2.22 to 2.55 Å. A 4-fold site of O is empty, 4.00 Å from the O and 4.57 Å from the C. A 4-fold site of O is empty, 1.00 Å from the O and 2.09 Å from the C. A 4-fold site of O is empty, 2.85 Å from the O and 3.60 Å from the C. Those two atoms are 1.27 Å apart. Of the host's other atoms, these have drawn apart: In–O from 2.21 to 2.97 Å."}}, {"method": "HSE06", "charge": 3, "stable_for_fermi_levels_eV": null, "net_spin_μB": 1, "structure": "One O lies between the sites, with 1 C at 1.38 Å, 3 In at 2.21 to 2.61 Å and 2 O at 2.68 to 2.69 Å. One C lies between the sites, with 1 O at 1.38 Å and 2 In at 2.13 to 2.29 Å. A 4-fold site of O is empty, 2.14 Å from the O and 1.15 Å from the C. A 4-fold site of O is empty, 2.16 Å from the O and 1.92 Å from the C. A 4-fold site of O is empty, 1.40 Å from the O and 2.74 Å from the C. Those two atoms are 1.38 Å apart. Its largest moments, in μB, are 0.66 on C and 0.16 on O.", "energy_eV": {"HSE06": 882.033}, "of_which_Kumagai_Oba_correction_eV": 1.158}, {"method": "HSE06", "charge": 2, "stable_for_fermi_levels_eV": null, "net_spin_μB": 0, "structure": "One C lies 0.86 Å from a 4-fold site of O, with 1 O at 1.49 Å and 3 In at 2.14 to 2.21 Å. A 4-fold site of O is empty, 2.79 Å from the C. Of the host's other atoms, these have drawn apart: In–O from 2.23 to 3.20 Å.", "energy_eV": {"HSE06": 883.953}, "of_which_Kumagai_Oba_correction_eV": 0.477}, {"method": "HSE06", "charge": 1, "stable_for_fermi_levels_eV": null, "net_spin_μB": 1, "structure": "One C lies on a 4-fold site of O, with 4 In at 2.11 to 2.45 Å. A 4-fold site of O is empty, 2.64 Å from the C. Its largest moments, in μB, are 0.73 on C.", "energy_eV": {"HSE06": 886.057}, "of_which_Kumagai_Oba_correction_eV": 0.114}, {"method": "HSE06", "charge": 0, "stable_for_fermi_levels_eV": [2.16, 2.6], "net_spin_μB": 0, "structure": "One C lies on a 4-fold site of O, with 4 In at 2.11 to 2.21 Å. A 4-fold site of O is empty, 2.58 Å from the C.", "energy_eV": {"HSE06": 888.174}, "of_which_Kumagai_Oba_correction_eV": 0, "nearest_atoms": ["C -1.27 -0.22 0.02", "In 0.00 -1.09 1.47", "In -0.37 1.22 -1.23", "In -2.38 -1.34 -1.45", "In -2.40 1.13 1.35", "In 2.71 1.23 1.56", "In 2.75 -1.55 -0.88", "O 3.84 -0.19 0.42", "O 1.30 -2.48 0.40", "O 1.64 -0.24 2.65", "O 1.28 2.09 -2.18", "O -1.05 2.68 0.44", "O -1.08 -0.15 -2.94", "O -1.14 0.17 3.01"], "next_state_found": {"method": "HSE06", "higher_by_eV": {"HSE06": 0.15}, "net_spin_μB": 0, "structure": "One C lies on a 4-fold site of O, with 4 In at 2.10 to 2.18 Å. A 4-fold site of O is empty, 2.62 Å from the C."}}], "search": {"charges_tried": [-2, -1, 0, 1, 2, 3, 4, 5, 6, 7, 8], "r2SCAN_relaxations_in_the_small_cell": 766, "r2SCAN_relaxations_in_the_main_cell": 86, "HSE06_relaxations": 43}, "host_crystal": {"lattice": "relaxed in r²SCAN", "primitive_cell_Å": ["5.0785 5.0785 5.0785", "5.0785 -5.0785 -5.0785", "-5.0785 5.0785 -5.0785"], "atoms_Å": ["In 0.0000 0.0000 0.0000", "In 0.0000 5.0785 0.0000", "In 0.0000 0.0000 -5.0785", "In 5.0785 0.0000 0.0000", "In -2.1945 5.0785 -2.5393", "In 7.2731 0.0000 -2.5393", "In 2.1945 0.0000 -2.5393", "In 2.8840 5.0785 -2.5393", "In 2.5393 2.8840 0.0000", "In 2.5393 2.1945 -5.0785", "In 7.6178 2.1945 0.0000", "In -2.5393 2.8840 -5.0785", "In 0.0000 2.5393 -7.2731", "In 5.0785 2.5393 2.1945", "In 5.0785 2.5393 -2.8840", "In 0.0000 2.5393 -2.1945", "O 0.9685 1.4232 -3.7361", "O 4.1100 3.6553 -1.3424", "O -0.9685 3.6553 -3.7361", "O 6.0471 1.4232 -1.3424", "O 0.9685 8.7339 -1.3424", "O 4.1100 -3.6553 -3.7361", "O -0.9685 6.5017 -1.3424", "O 6.0471 -1.4232 -3.7361", "O 1.3424 6.0471 -3.6553", "O 3.7361 -0.9685 -1.4232", "O 1.3424 4.1100 -1.4232", "O 3.7361 0.9685 -3.6553", "O 3.7361 6.0471 3.6553", "O 1.3424 -0.9685 -8.7339", "O 3.7361 4.1100 1.4232", "O 1.3424 0.9685 -6.5017", "O 1.4232 6.4210 0.9685", "O 3.6553 -1.3424 -6.0471", "O 3.6553 6.4210 -0.9685", "O 1.4232 -1.3424 -4.1100", "O 3.6553 3.7361 -4.1100", "O 1.4232 1.3424 -0.9685", "O 1.4232 3.7361 -6.0471", "O 3.6553 1.3424 0.9685"], "static_permittivity_in_r2SCAN_xx_yy_zz": [10.5, 10.5, 10.5], "supercells": {"small": {"atoms": 80, "nearest_image_Å": 10.2}, "main": {"atoms": 160, "nearest_image_Å": 14.4, "matrix": [[-1, 1, 0], [-1, -1, -2], [-1, -2, -1]], "k_point": [-0.02, 0.52, -0.25]}, "large": {"atoms": 320, "nearest_image_Å": 17.6}}}, "notes_on_the_results": {"notes_with_values_in_HSE06_unless_they_name_another_method": ["C_O–v_O(+8) moves, in r²SCAN, by -0.28 eV in the large cell, so its energy isn't converged with the size.", "C_O–v_O(+8) has a charge correction of 8.2 eV, so its energy is less sure.", "C_O–v_O(+8) fits a point charge poorly, so its correction may be off by 0.4 eV, by a rough estimate.", "C_O–v_O(+6) has a charge correction of 4.7 eV, so its energy is less sure.", "C_O–v_O(+6) fits a point charge poorly, so its correction may be off by 0.3 eV, by a rough estimate.", "C_O–v_O(+4) has a state in which atoms of the host have joined or left their sites, which isn't counted, whether the host or a guest holds the further holes. It would lie under the less positive charges for a Fermi level below 2.22 eV. The state that is given lies 0.25 eV above it.", "C_O–v_O(+8) has a state in which atoms of the host have joined or left their sites, which isn't counted, whether the host or a guest holds the further holes. It would lie under the less positive charges for a Fermi level below 0.95 eV. The state that is given lies 0.36 eV above it.", "C_O(+6) moves, in r²SCAN, by -0.20 eV in the large cell, so its energy isn't converged with the size.", "C_O(+6) has a charge correction of 5.0 eV, so its energy is less sure.", "C_O(+6) fits a point charge poorly, so its correction may be off by 0.3 eV, by a rough estimate.", "C_O(+4) has a state in which atoms of the host have joined or left their sites, which isn't counted, whether the host or a guest holds the further holes. It would lie under the less positive charges for a Fermi level below 2.35 eV. The state that is given lies 0.23 eV above it.", "In HSE06 the host traps a hole by itself, 0.11 eV from the band's edge, so a further one that a defect holds no more than 0.05 eV deeper isn't counted."]}, "run_times": ["search of many r²SCAN relaxations, four at a time, in the small cell, 15 runs (79 to 80 atoms): 832 to 2,870 s each on 16 vCPUs (AMD EPYC).", "r²SCAN relaxation, in the main cell, 95 runs: 60 to 296 s each on 8 vCPUs (AMD EPYC, Intel Xeon).", "HSE06 band edges, in the primitive cell (40 atoms): 15 s on 32 vCPUs (AMD EPYC).", "r²SCAN band edges, in the primitive cell, 2 runs (40 atoms): 7 to 12 s each on 32 vCPUs (AMD EPYC).", "HSE06 relaxation, in the main cell, 44 runs: 6 to 20 s each on one H100.", "r²SCAN relaxation, in the large cell: 54 s on 32 vCPUs (AMD EPYC).", "r²SCAN relaxation, in the large cell, 5 runs: 6 to 11 s each on one H100.", "PBE0 relaxation, in the main cell, 6 runs: 7 to 12 s each on one H100.", "PBE0 band edges, in the primitive cell (40 atoms): 12 s on 32 vCPUs (AMD EPYC)."]}